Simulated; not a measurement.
{"formula": "C8H8O5", "space_group": "P-1", "property": "refractive index and optical absorption", "method": {"name": "r²SCAN+rVV10 by independent particles, moved to HSE06's gap, without excitons, local fields, phonons or spin–orbit coupling", "program": "dft", "known_error": "In our tests on three crystals of molecules or rare-gas atoms the refractive index was 6 to 9% too high, partly because their relaxed cells are denser than the measured ones."}, "notes": ["Local fields, which are strong in a molecule or a molecular ion, would lower the index most along its bonds, and can halve the birefringence, though they hardly changed a carbonate's.", "The onsets rest on HSE06's gap, which is too narrow in such crystals, and leave out excitons, which lower a real edge and so take back much of that error, or reverse it. In our two tests, that gap lay 0.3 and 0.4 eV above the measured edge of absorption.", "Coordinates of k are in the reciprocal axes of the conventional cell.", "The remaining notes are on the crystal's structure and ground state.", "In a crystal of molecules, the gap in r²SCAN+rVV10 was typically 35 to 45% narrower than by G₀W₀ in our tests."], "values": {"refractive_index_at_long_wavelengths": 1.67, "electronic_permittivity": 2.8, "refractive_index_at_589_nm": 1.7, "refractive_index_at_589_nm_by_polarisation": {"at 27° from a": 1.48, "at 38° from b": 1.78, "at 29° from c": 1.84}, "birefringence_at_long_wavelengths": 0.322, "birefringence_at_589_nm": 0.361, "abbe_number": 30, "onset_of_direct_absorption_at_1_per_μm_eV": 4.68, "onset_above_band_gap_eV": 0.0, "onset_of_direct_absorption_at_10_per_μm_eV": 4.73, "direct_absorption_at_589_nm_per_μm": 0, "efficiency_of_an_ideal_solar_cell_0.5_μm_thick_by_direct_absorption_percent": 0.0}, "structure": {"cell": {"a": 6.804, "b": 7.38, "c": 8.944, "alpha": 110.98, "beta": 92.89, "gamma": 110.36}, "sites": [["C", "2i", 0.0691, 0.384, 0.1533], ["C", "2i", 0.1413, 0.7046, 0.3306], ["C", "2i", 0.1541, 0.3933, 0.2985], ["C", "2i", 0.1751, 0.209, 0.3147], ["C", "2i", 0.2021, 0.6053, 0.4154], ["C", "2i", 0.2939, 0.7038, 0.5895], ["C", "2i", 0.4058, 0.0165, 0.8301], ["C", "2i", 0.4167, 0.2372, 0.8781], ["H", "2i", 0.0104, 0.2593, 0.0324], ["H", "2i", 0.1474, 0.8623, 0.3643], ["H", "2i", 0.2576, 0.2366, 0.8548], ["H", "2i", 0.2852, 0.3749, 0.5473], ["H", "2i", 0.3005, 0.9337, 0.8934], ["H", "2i", 0.4373, 0.9889, 0.1494], ["H", "2i", 0.4848, 0.3257, 1.0086], ["H", "2i", 0.4826, 0.6832, 0.1891], ["O", "2i", 0.0609, 0.5715, 0.1723], ["O", "2i", 0.1252, 0.0419, 0.1969], ["O", "2i", 0.2476, 0.2281, 0.4624], ["O", "2i", 0.3166, 0.9028, 0.6558], ["O", "2i", 0.343, 0.6123, 0.6671]], "relaxed_in": "r²SCAN+rVV10", "starting_structure": "a measured one from the Crystallography Open Database"}, "ground_state": {"method": "r²SCAN+rVV10", "program": "dft", "energy_above_hull_meV_per_atom": 225, "magnetic_order": "none"}, "notes_on_the_results": {"notes": ["Every transition is moved up by 0.88 eV, which makes the least direct gap 4.68 eV, as in HSE06. That is also its band gap.", "The transition across r²SCAN+rVV10's least direct gap, at the zone-boundary point k = (0.5, −0.5, 0.5), is weak: its Kane energy 2|p|²/m is 0.85 eV, as a mean over polarisations. The first transition at that point whose mean Kane energy is 1 eV or more lies 1.39 eV higher. But absorption is strong just above that gap, so the transition across the least direct gap doesn't describe the edge.", "Some polarisation reaches 1 per μm at 4.68 eV, and at 5.97 eV all of them do, a spread of 1.28 eV. The first polarisation lies at 35° from c and the last at 17° from a, 71° apart.", "Up to 12 eV, the mean ε₂, smoothed by 0.1 eV, has peaks of 2.2 at 4.8 eV, 2.5 at 6.4 eV and 2.7 at 7.4 eV.", "The remaining notes are on the crystal's structure and ground state.", "Its volume ends 6% smaller than in the measured structure from which it began. The calculation leaves out thermal and zero-point expansion."]}, "run_times": {"this_property": ["HSE06 single point with band energies (42 atoms, 18 k-points, bands at 7 k-points): 24 s on 16 vCPUs (Intel Xeon).", "r²SCAN+rVV10 single point with independent-particle optics (42 atoms, 48 k-points, 167 bands, k·p interpolation between the k-points): 33 s on 16 vCPUs (AMD EPYC).", "r²SCAN+rVV10 single point with independent-particle optics (42 atoms, 48 k-points, 1 k-point for the optics, 62 empty bands): 17 s on 16 vCPUs (AMD EPYC).", "Together these used 20 vCPU-minutes."]}}